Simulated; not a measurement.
{"defect": "F in place of O", "place": "9.5 Å from the electrode's outer plane at interface 1, in the amorphous HfO₂", "stack": "amorphous HfO₂ between TiN(001) electrodes with 5.2 more O per nm²", "series": ["F in place of O, in a stack of amorphous HfO₂ between TiN(001) electrodes with 5.2 more O per nm², by its depth", "Impurities in place of O in the middle of the oxide, in a stack of amorphous HfO₂ between TiN(001) electrodes with 5.2 more O per nm², by the element", "F in place of O in the middle of the oxide, for amorphous HfO₂ between electrodes, by the electrode"], "model": "The clean cell has 301 atoms and an area of 116 Å², with sides of 10.8 and 10.8 Å. It repeats the electrode and the oxide with no vacuum, so it's a shorted capacitor with two interfaces, whose outer planes of metal are 20.0 Å apart. The electrode is 5 atomic planes of rock-salt TiN(001). It has r²SCAN's lattice. The oxide has 6 O atoms beyond its formula for each interface. So thin a glass lies partly in layers along the electrodes. In r²SCAN this glass's bands lie about 0.3 eV higher in its middle than near its faces, which a charged defect feels, and which the given edges average out. The learned potential PET-MAD melted the oxide and cooled it over 19 ps to its bulk's density, with springs that kept the electrode whole and the layers from mixing. r²SCAN took the lowest of 3 such stacks, tried 14 local disturbances on it (none of the last round lowered it by over 0.06 eV), and relaxed its atoms and period. It is one model, and a real interface has many structures. A barrier comes from a straight line through the oxide's inner potentials, extended towards the metal, though in a glass they can bend. ", "method": "Plane-wave PAW DFT, with waves that fade out about a cutoff of 510 eV and end at 561, a shifted 2×2×1 k-mesh and 0.2 eV of Gaussian smearing, extrapolated to none. The meta-GGA r²SCAN and the screened hybrid HSE06 each relaxed all the atoms, and the meta-GGA LAK is a single point on r²SCAN's structures. Each functional's last run had a search for lower electronic states, and a free spin unless a note says otherwise. A hybrid gives the oxide the widest gap of these, and is the least suited to the metal. The learned potential PET-MAD relaxed 14 starts at this site. r²SCAN relaxed 2 of the resulting forms, and then the lowest with its ions moved as for a higher and a lower charge. HSE06 began from r²SCAN's lowest, from any near rival of another charge, and with those moves if a level lay near the Fermi level. Before r²SCAN's lowest form was chosen, another learned potential relaxed 64 distortions of the best so far, and r²SCAN relaxed 1 of the new forms that it gave. The lattice is the clean stack's. Every formation energy includes r²SCAN's step to a 4×4×1 mesh, which is +0.07 eV. The oxide's band edges are its bulk's in the same functional, lined up by the potential at its inner atoms. A glass's lie in the tails of its bands. The cell is neutral, so any charge on the defect comes from the electrodes, whose Fermi level sets it. Every value is for this cell's 8.6 × 10¹³ defects per cm², with no correction to a lone defect. Inside the oxide that density favours smaller charges, lowers a positive defect's levels and raises a negative one's. No value has vibrations or temperature.", "known_errors": "Against 10 measured barriers for electrons, in stacks with stoichiometric interfaces, HSE06 was 1.34 eV off on average (42% of their size), mostly too low. That failed our check, as it did no better between like cases than predicting no change. Against 8 measured barriers for electrons, in stacks with oxidised interfaces, HSE06 was 0.80 eV off on average (25% of their size), mostly too low. That failed our check, as it did no better between like cases than predicting no change. A defect's shift of the barrier had the measured sign in 9 of 9 cases in HSE06, as a median over sites, though 7 of those medians were under 0.1 eV. No formation energy or size of a shift was checked. Where this model's barriers differ from a real gate's, a defect inside the oxide can take another charge there, and its energy differs by about its charge times that. In r²SCAN, doubling the cell's area (at one k-point) lowered the formation energies of charged defects inside the oxide by 0.07 to 0.21 eV in HfO₂ (four cases, averaging 3.5% of their mean size) and by 0.4 to 0.5 eV in SiO₂ (three, 23%). It moved two in amorphous Al₂O₃ by −0.1 and +0.7 eV, the second of which had rebuilt the small cell's glass, and two at an interface by up to 0.06 eV. A harder search, from other random starts, agreed within 0.02 eV in 22 of 23 sampled cases, and lowered one O vacancy in a glass by 1.4 eV (23%). Both used only PET-MAD. Further starts from another learned potential lowered 5 of 50 cases by over 0.1 eV, by a median of 0.4 eV (19%) and up to 4.8, and the method says whether this case had those. No search annealed, so a lower form can still be missed, above all in a glass.", "notes": ["In r²SCAN the bonding also changed over 5 Å from the defect (Hf168–O259), which is particular to this model, and the bands' shifts include that dipole."], "conventions": "A formation energy exchanges atoms with F₂ molecules and O₂ molecules. Edges and peaks count from the Fermi level, and the near atoms' places from the defect, with z rising through the oxide from interface 1 to 2. The barrier runs from the Fermi level to the oxide's conduction edge, and HSE06's is for its own relaxed stack. The bands' shift fades towards a far electrode because the two are shorted. A peak is one in the density of Kohn–Sham states on the oxide's atoms near the defect, between −5 and +2.8 eV, and isn't a charge transition level. An orbital of both spins that lay wholly on those atoms would count as two states. The defect's charge state counts from the clean site, and is inferred from the count of electrons, the spin and the electrode's gain of Bader electrons, where those agree. Other charge states are given if they were found within 0.7 eV in r²SCAN, or 0.35 in HSE06. The electrode's gain is a tenth to four fifths of the charge, since the oxide's polarisation offsets part of it, and its outer layer can take part.", "the_site_in_the_clean_stack_in_r²SCAN": [{"atom": "O158", "bonds_angstrom": ["Hf 2.08", "Hf 2.14", "Hf 2.19", "Hf 2.46"], "bader_charge": -1.38}], "formation_energy_eV": {"HSE06": -0.48, "LAK": -0.61, "r²SCAN": -0.51}, "inferred_charge_state": {"HSE06": "+1", "LAK": "+1", "r²SCAN": "+1"}, "agreement_of_the_functionals": {"formation_energy": "the same sign in all, with a spread of 0.13 eV, or 24% of its mean size"}, "relaxed_structure": {"HSE06": {"bonds_angstrom": {"F302": {"Hf208": 2.2, "Hf144": 2.22, "Hf238": 2.36, "Hf203": 2.66}}, "largest_move_of_a_host_atom_angstrom": {"within 5 Å": 0.13, "beyond": 0.08}, "near_atoms_angstrom": {"F302": [0.0, 0.0, 0.0], "Hf208": [1.92, 0.23, -1.05], "Hf144": [-0.47, 1.11, 1.86], "Hf238": [-1.22, -1.12, -1.67], "O170": [0.72, -1.07, -2.2], "O162": [-1.02, -1.11, 2.16], "Hf203": [0.74, -2.16, 1.35], "O174": [1.22, -0.28, 2.35], "O167": [-0.38, -2.63, -0.34], "O242": [-0.9, 2.52, 0.23], "O257": [-1.91, 0.88, -1.68], "O251": [2.17, -1.68, -0.24], "O231": [1.32, 2.14, 1.38], "O197": [0.86, 1.57, -2.28], "O198": [-2.88, -1.01, -0.24], "O172": [-2.51, 1.04, 1.51], "O227": [3.17, 0.44, 0.52]}}, "r²SCAN": {"bonds_angstrom": {"F302": {"Hf208": 2.2, "Hf144": 2.2, "Hf238": 2.31, "Hf203": 2.72}}, "new_bonds_between_host_atoms_angstrom": {"Hf168–O259": 2.59}, "largest_move_of_a_host_atom_angstrom": {"within 5 Å": 0.15, "beyond": 0.25}}}, "other_minima_without_the_electronic_search": {"r²SCAN": [{"eV_higher": 0.88, "bonded_to": "three Hf"}]}, "electrons": {"HSE06": {"oxide_edges_nearest_the_defect_in_the_clean_stack_eV": {"valence": -2.76, "conduction": 2.79}, "those_edges_as_the_layer_of_defects_shifts_them_eV": {"valence": -3.05, "conduction": 2.5}, "peaks_that_it_adds_in_that_gap": "none found", "bader_electrons_gained_by_the_electrode": 0.35, "bader_charges": {"F302": -0.83, "Hf208": 2.76, "Hf144": 2.74, "Hf238": 2.77, "Hf203": 2.74}, "their_changes_from_the_clean_stack": {"Hf208": 0.01, "Hf144": 0.0, "Hf238": 0.0, "Hf203": 0.0}, "spin_on_the_near_atoms_muB": 0.0, "shift_of_the_oxide's_bands_eV_by_distance_from_that_interface": {"4 Å": -0.15, "7 Å": -0.25, "10 Å": -0.29, "13 Å": -0.24, "16 Å": -0.17}}, "LAK": {"oxide_edges_nearest_the_defect_in_the_clean_stack_eV": {"valence": -2.04, "conduction": 2.54}, "those_edges_as_the_layer_of_defects_shifts_them_eV": {"valence": -2.32, "conduction": 2.27}, "peaks_that_it_adds_in_that_gap": "none found", "bader_electrons_gained_by_the_electrode": 0.35, "bader_charges": {"F302": -0.83, "Hf208": 2.75, "Hf144": 2.74, "Hf238": 2.78, "Hf203": 2.75}, "their_changes_from_the_clean_stack": {"Hf208": 0.0, "Hf144": 0.0, "Hf238": 0.0, "Hf203": 0.0}, "spin_on_the_near_atoms_muB": 0.0, "shift_of_the_oxide's_bands_eV_by_distance_from_that_interface": {"4 Å": -0.14, "7 Å": -0.23, "10 Å": -0.27, "13 Å": -0.25, "16 Å": -0.16}}, "r²SCAN": {"oxide_edges_nearest_the_defect_in_the_clean_stack_eV": {"valence": -1.96, "conduction": 2.48}, "those_edges_as_the_layer_of_defects_shifts_them_eV": {"valence": -2.23, "conduction": 2.22}, "peaks_that_it_adds_in_that_gap": "none found", "bader_electrons_gained_by_the_electrode": 0.34, "bader_charges": {"F302": -0.82, "Hf208": 2.71, "Hf144": 2.69, "Hf238": 2.73, "Hf203": 2.7}, "their_changes_from_the_clean_stack": {"Hf208": 0.01, "Hf144": 0.0, "Hf238": 0.0, "Hf203": 0.0}, "spin_on_the_near_atoms_muB": 0.0, "shift_of_the_oxide's_bands_eV_by_distance_from_that_interface": {"4 Å": -0.14, "7 Å": -0.23, "10 Å": -0.27, "13 Å": -0.24, "16 Å": -0.15}}}, "run_times": ["search of the defect's forms with the learned potential PET-MAD (301 atoms): 182 s on 16 vCPUs (AMD EPYC).", "relaxation with r²SCAN, 2 runs (301 atoms): 154 to 827 s each on 16 vCPUs (AMD EPYC, Intel Xeon).", "single point with r²SCAN, 4 runs (301 atoms): 286 to 1,037 s each on 32 vCPUs (AMD EPYC, Intel Xeon).", "relaxation with r²SCAN, 5 runs (301 atoms): 643 to 1,017 s each on 32 vCPUs (AMD EPYC, Intel Xeon).", "relaxations with a learned potential, and not DFT (301 atoms): 10 s on one shared H100.", "single point with HSE06, 3 runs (301 atoms): 242 to 254 s each on one H200.", "relaxation with HSE06, 2 runs (301 atoms): 49 to 74 s each on one H200.", "single point with LAK, 2 runs (301 atoms): 704 to 1,332 s each on 32 vCPUs (AMD EPYC, Intel Xeon)."]}